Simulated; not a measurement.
{"formula": "Sc3Co2IrSn3", "space_group": "P-62m", "property": "magnetocrystalline anisotropy and orbital moments", "method": {"name": "r²SCAN with spin–orbit coupling, in the projected form, by second variation, summed by tetrahedra, without the spins' canting", "program": "dft", "known_error": "On 20 ferromagnetic metals in our tests, given their measured structures and orders, it had the measured easy direction for 16 and the anisotropy constant within a factor of two for 10, but another order can reverse its sign. r²SCAN has no unique form for spins that can tilt. On 60 random magnets with small cells, in the DFT code but with smearing, older PAW data and coarser k-meshes, the spin–orbit part in its multicollinear form, which we trust less, differed from the projected form's by a median of 21%, and had the other sign for 6."}, "notes": ["With so heavy an element, second variation can be a third off a self-consistent result.", "The anisotropy is for 0 K, and includes the dipolar energy. We haven't tested the orbital moments against measurements.", "The remaining notes are on the crystal's structure and ground state.", "r²SCAN puts the magnetic metals Cr, Fe and Co too low in energy beside many of their compounds, so one that has been made can seem unstable, most of all where that element is among its competing phases.", "r²SCAN can give a metal moments that are too large, or that the real one lacks, and can choose the wrong order."], "caution": "The crystal's structure or ground state is in some doubt; see the notes after the results.", "values": {"anisotropy_constant_MJ_per_m3": -0.34, "anisotropy_energy_meV_per_magnetic_atom": -0.17, "easy_plane_at_right_angles_to": "c", "direction_is_clear_of_the_k_point_error": true, "orbital_moments_μB": {"spins along c": {"Sc": 0.001, "Co": 0.078, "Ir": -0.001}, "spins along [120]": {"Sc": -0.005, "Co": 0.07, "Ir": 0.009}}}, "structure": {"cell": {"a": 7.327, "c": 3.571}, "sites": [["Sc", "3f", 0.3896, 0, 0], ["Co", "2d", "1/3", "2/3", 0.5], ["Ir", "1a", 0, 0, 0], ["Sn", "3g", 0.7205, 0, 0.5]], "relaxed_in": "r²SCAN", "starting_structure": "a calculated one from the Open Quantum Materials Database"}, "ground_state": {"method": "r²SCAN", "program": "dft", "energy_above_hull_meV_per_atom": 72, "magnetic_order": "antiferromagnetic"}, "notes_on_the_results": {"notes": ["In the calculated order, spins are parallel out to 3.57 Å, and opposed in 2/3 of the Co–Co pairs at 4.23 Å and in 2/3 at 5.54 Å. The real crystal's pattern can be another.", "Spin–orbit coupling is added to the collinear state by second variation. In r²SCAN the spin moments within atomic spheres are Sc ±0.13 and ±0.02; Co ±1.42 μB.", "The spins lie in the plane at right angles to c. Along c they cost 0.174 meV per magnetic atom more, so K = −0.336 MJ/m³, to within about 0.083 from the k-points and how they are summed. The order has less symmetry than the crystal, and this is for the domain whose spins are reversed by the shortest step along [110] and kept by that along a.", "In meV per magnetic atom, the energy along [120] less that along c is made of −0.138 from spin–orbit coupling in second variation with smearing, −0.038 from removing the smearing and +0.001 from the dipolar fields between the atoms (without a sample's shape). Half the change in each element's spin–orbit energy is Sc −0.004, Co +0.073, Ir −0.172, Sn −0.018. That splits what two elements cause together equally between them, and would add up to the first part if second order were exact.", "Orbital moments are means over a site's atoms, projected on orthogonalised (Löwdin) atomic orbitals, in second variation, and positive where parallel to the atom's spin.", "The dipolar part is summed over the spin density of the run without spin–orbit coupling. It leaves out each atom's field on itself, taking an atom to be all the points that lie nearest to it. With touching spheres as the atoms, it would be −0.002 meV per magnetic atom, in place of +0.001.", "In its projected form, r²SCAN sees the spin density only along the direction that is being tested, so a tilt of the spins away from that direction has no exchange field. Symmetry lets the spins cant when they lie along some of these directions. The projected form leaves out the energy of that canting, which can exceed the whole anisotropy, and reverse its sign.", "The finest k-mesh has 4,455 points. The directions' energies are summed on it by tetrahedra, which have no smearing but converge more slowly with the k-mesh. The density, the spin and orbital moments and the elements' shares have a Gaussian smearing of 0.1 eV. The PAW data and the cutoff, of 627 eV, are the defaults of the DFT code.", "The remaining notes are on the crystal's structure and ground state.", "In its magnetic order, a distortion strains the crystal by up to 0.9% and shifts atoms by up to 0.06 Å, which is averaged out in the structure that is given."]}, "run_times": {"this_property": ["r²SCAN single point (18 atoms, 165 k-points, spin-polarised): 2.3 min on 8 vCPUs (Intel Xeon).", "NumPy and SciPy, dipolar sum over the spin density: 16 s on 8 vCPUs (Intel Xeon).", "r²SCAN single point with force-theorem magnetic anisotropy, continued from the converged state, 2 runs (18 atoms, 165 k-points, spin-polarised): 33 min (1,320-point k-mesh for the non-self-consistent bands) and 64 min (4,455-point k-mesh for the non-self-consistent bands) on 8 vCPUs (Intel Xeon).", "Together these used 13 vCPU-hours."]}}